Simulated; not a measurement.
{"formula": "CsAgBe2F6", "space_group": "C2/c", "property": "effective masses", "method": {"name": "r²SCAN without spin–orbit coupling or phonons, as the bare bands' conductivity masses, averaged over each edge's carriers at 300 K", "program": "The DFT code and BoltzTraP2 26.3.1", "known_error": "We have no test on bands as narrow as its holes', whose masses depend strongly on the functional, and whose real carriers often hop as small polarons, while in our tests the electrons' masses of 12 semiconductors were 8% off HSE06's."}, "notes": ["A carrier's mass is the harmonic mean over directions.", "The distance to the next band is the least at one k-point, among the states within 0.1 eV of the edge.", "A density-of-states mass gives the effective density of states at 300 K, and can lie under the conductivity mass where a band isn't parabolic.", "Values are capped at 50 mₑ. A heavier mass is only rough, and the interpolation's noise can make it far too light.", "Coordinates of k are in the reciprocal axes of the conventional cell.", "The remaining notes are on the crystal's structure and ground state.", "r²SCAN puts Cu's and Ag's filled d levels too high, so such a compound's gap is typically 1 to 2 eV too narrow, and can close."], "values": {"electron_mass_mₑ": 0.82, "electron_masses_by_direction_mₑ": {"normal to the ab plane": 0.68, "along b": 0.84, "along a": 0.98}, "electron_density_of_states_mass_mₑ": 0.8, "effective_density_of_conduction_states_at_300_K_per_cm3": 1.8e+19, "conduction_bottom_at": "Γ", "distance_to_the_next_conduction_band_eV": 1.59, "hole_mass_mₑ": 30, "hole_masses_by_direction_mₑ": {"at 6° from c": 17, "along b": 48, "at 6° from the normal to the bc plane": "over 50"}, "hole_density_of_states_mass_mₑ": 17, "effective_density_of_valence_states_at_300_K_per_cm3": 1.7e+21, "valence_top_at": "zone-boundary point k = (0, 1, 0)", "distance_to_the_next_valence_band_eV": 0.0}, "structure": {"cell": {"a": 10.449, "b": 10.949, "c": 5.157, "beta": 97.1}, "sites": [["Cs", "4e", 0, 0.189, 0.25], ["Ag", "4e", 0, 0.6102, 0.25], ["Be", "8f", 0.2255, 0.0765, 0.8041], ["F", "8f", 0.1275, 0.4235, 0.1592], ["F", "8f", 0.1578, 0.1983, 0.7755], ["F", "8f", 0.1788, 0.0031, 0.0456]], "relaxed_in": "r²SCAN", "starting_structure": "a calculated one from the Alexandria database"}, "ground_state": {"method": "r²SCAN", "program": "dft", "energy_above_hull_meV_per_atom": 32, "magnetic_order": "none"}, "notes_on_the_results": {"notes": ["Holes, whose edge lies at the zone-boundary point k = (0, 1, 0): 17.0 mₑ at 6° from c, 47.5 along b and 54 at 6° from the normal to the bc plane, with a harmonic mean of 30.5. Their density-of-states mass, with all bands and valleys, is 16.6 mₑ. At the edge's own wavevector, the next band lies 0.12 eV lower. Among the states within 0.1 eV of the edge, that vertical distance falls to zero."]}, "run_times": {"this_property": ["r²SCAN single point with band energies, 5 runs (20 atoms, 30 k-points): from 12 s (bands at 140 k-points) to 45 s (bands at 320 k-points) on 16 vCPUs (Intel Xeon), summing to 1.8 min.", "BoltzTraP2, band interpolation and Boltzmann transport (20 atoms, 5 bands, 329 irreducible k-points): 5 s on 4 vCPUs (Intel Xeon).", "Together these used 29 vCPU-minutes."]}}